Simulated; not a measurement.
{"formula": "K2EuP4O12", "space_group": "I-4", "property": "relaxed structure and formation energy", "method": {"name": "r²SCAN", "program": "dft", "known_error": "On oxides and halides in our tests, it missed measured formation enthalpies by 0.07 eV per atom and volumes by 1% on average. Its competing phases and elements may have used any of our builds. Put on one zero, their energies agreed within 0.13 meV per atom in nine of ten, but about one magnetic run in fifty ended in another state."}, "notes": ["The hull is built from a list of measured and predicted phases of these elements, in the same method. Most of those were relaxed by a learned potential and then loosely by DFT, which in a few left the potential's cell as it was.", "A label such as O1 counts that element's sites, in the structure's order.", "The formation energy is relative to bcc K, distorted bcc Eu (antiferromagnetic in r²SCAN), black P (measured enthalpies usually start from red P or else from white P, which lies higher) and O₂ molecules.", "Our list of phases has no other structure of this formula, so none was compared.", "r²SCAN can make the volume of a compound of divalent Eu 5% too small.", "r²SCAN can choose the wrong magnetic order, or give one to a crystal that really has none."], "caution": "Some of these results are doubtful; see the notes after them.", "structure": {"cell": {"a": 7.426, "c": 10.162}, "sites": [["K", "4e", 0, 0, 0.1735], ["Eu", "2c", 0, 0.5, 0.25], ["P", "8g", 0.1583, 0.22, 0.5341], ["O", "8g", 0.0542, 0.8043, 0.565], ["O", "8g", 0.1121, 0.6923, 0.0408], ["O", "8g", 0.189, 0.7523, 0.3365]], "relaxed_in": "r²SCAN", "before_relaxation": {"source": "a guess, made by putting other elements into another crystal's structure, and relaxing or resizing it with learned potentials", "space_group": "I-4", "cell": {"a": 7.397, "c": 10.019}, "sites": [["K", "4e", 0, 0, 0.1748], ["Eu", "2c", 0, 0.5, 0.25], ["P", "8g", 0.1596, 0.2194, 0.5327], ["O", "8g", 0.0521, 0.8043, 0.5662], ["O", "8g", 0.113, 0.6918, 0.0445], ["O", "8g", 0.1899, 0.7477, 0.3372]]}}, "values": {"formation_energy_eV_per_atom": -2.579, "energy_above_hull_meV_per_atom": 3, "cohesive_energy_eV_per_atom": 5.29, "band_gap_eV": 0.7, "gap_is_direct": true, "least_direct_gap_eV": 0.7, "density_g_per_cm3": 3.24, "volume_Å3_per_atom": 14.75, "magnetic_order": "ferromagnetic", "kind_of_order_is_decided_in_this_method": false, "net_moment_μB_per_formula_unit": 7.0, "dimensions_of_bonding": 3, "is_polar": false, "nearest_neighbours_Å": {"P–O": 1.48, "Eu–O": 2.5, "K–O": 2.78}, "neighbours": {"K": "10 O at 2.78 to 3.26 Å", "Eu": "8 O (4 at 2.50 and 4 at 2.69 Å) [EuO₈ triangular dodecahedron]", "P": "4 O at 1.48 to 1.62 Å", "O1": "2 P at 1.61 and 1.62 Å (130° apart) and 1 K at 3.06 Å", "O2": "1 P at 1.48 Å, 1 Eu at 2.69 Å and 2 K at 2.78 and 3.26 Å", "O3": "1 P at 1.49 Å, 1 Eu at 2.50 Å and 2 K at 2.85 and 2.98 Å"}, "shortest_distances_of_other_pairs_Å": {"K–K": 3.53, "K–P": 3.57, "K–Eu": 3.79}, "lowest_mixture_of_other_formulas": [{"formula": "KPO3", "space_group": "P2_1/c", "share_of_atoms": 0.461, "formation_energy_eV_per_atom": -2.45, "structure_is_from": "the Materials Project"}, {"formula": "Eu2P3O10", "space_group": "Cm", "share_of_atoms": 0.296, "formation_energy_eV_per_atom": -2.863, "structure_is_by_analogy": true}, {"formula": "KEuP4O12", "space_group": "P2_1", "share_of_atoms": 0.237, "formation_energy_eV_per_atom": -2.558, "structure_is_from": "the Materials Project"}, {"formula": "P", "share_of_atoms": 0.007}], "energy_above_that_mixture_meV_per_atom": 3}, "notes_on_the_results": {"notes": ["DFT reaches this structure both by itself and after a learned potential has taken the relaxation's first steps. No distortion of lower symmetry was looked for, except any that an order of spins or orbitals brings, so the crystal may be unstable against one.", "Through its 8 O, Eu shares corners with 8 P. Through its 4 O, P shares corners with 2 Eu and 2 P (P–O–P 130°). That count leaves out K.", "The relaxed crystal is itself among the listed phases, one built by analogy with a form of K₂SrP₄O₁₂.", "The magnetic order is undecided, since the lowest states are too close to rank with confidence. The spins lie 7.3 Å or more apart and hardly couple, so they would be paramagnetic at all but the lowest temperatures.", "The band gap is direct, at Γ. Both edges of the gap belong to the majority spin. r²SCAN puts europium's filled 4f states too high, so the real gap may be much wider than r²SCAN's."]}, "run_times": {"relaxation_and_ground_state": ["The learned potential PET-OMat, first guess at the structure, which DFT may not use (19 atoms): 14 s on 4 vCPUs (AMD EPYC).", "r²SCAN single point, 3 runs (19 atoms, spin-polarised): from 22 s (3×3×3 k-mesh) to 34 s (4×4×4 k-mesh, light settings) on 4 vCPUs (Intel Xeon), summing to 85 s.", "r²SCAN single point, 7 runs (spin-polarised): from 14 s (38 atoms, 32 k-points, light settings) to 2.6 min (38 atoms, 108 k-points) on 16 vCPUs, summing to 5.2 min.", "r²SCAN relaxation, 2 runs (19 atoms, spin-polarised): 29 s (45 k-points, 6 steps) and 41 s (4×4×4 k-mesh, 7 steps) on 16 vCPUs (Intel Xeon).", "r²SCAN single point with band energies, 2 runs (19 atoms, 6×6×6 k-mesh, spin-polarised): 32 s (bands at 3 k-points) and 43 s (bands at 82 k-points) on 16 vCPUs (Intel Xeon).", "Together these used 2.1 vCPU-hours."]}}